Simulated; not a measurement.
{"material": "BaPd2Bi2", "space_group": "P2_1/m (11)", "method": "Plane-wave PAW DFT in our DFT code, on a perfect, fully ordered crystal, which may really be disordered, or stable only at another pressure or temperature. The main method, r²SCAN, relaxed it at 0 K within its space group, and searched its primitive cell for a lower electronic or magnetic state. Its Fermi surface is in r²SCAN, PBEsol, LAK (the meta-GGA of Lebeda, Aschebrock and Kümmel), HSE06 and r²SCAN with spin–orbit coupling, all from that structure and any moments, with no further search. Spin–orbit coupling is left out unless it's named. The interpolated bands were cut into sheets at a row of energies, for a thermal mean at 295 K, and Chambers's formula was summed over the electrons' semiclassical orbits on them, without magnetic breakdown. Except in any section on phonons, the scattering isn't calculated. Every state is assumed to have either the same mean free path λ or the same relaxation time, whose size then cancels from the weak-field Hall coefficient. In r²SCAN, PBEsol, LAK and HSE06 the sheets are the program's coarser ones, since the run with the usual ones failed. The Hall tensors for assumed scattering in r²SCAN, PBEsol, LAK and HSE06, at 295 K, and any bands' parts of them, come instead from further runs, in which our own code summed the weak-field limit of Chambers's formula over the sheets' triangles, with no orbits. Those sheets were cut at the usual accuracy.", "definitions": "The Hall tensor R is that of E = (R B) × J, and is negative for electrons. Its mean is a third of its trace. The Hall density is 1/|eR|, from that mean, and counts the carriers only for a single round pocket. ρλ is the resistivity times an equal path, and its mean is that of the mean conductivity. The Hall mobility is the size of the mean R over the mean resistivity, so in an anisotropic metal it mixes directions. It's left out where the anisotropy is extreme, or puts it above the mobility for every choice of axes. The ballistic conductance is per area of the named plane. x lies along a, y in the plane of a and b, and z at right angles to both.", "tests": "Our tests, as shares of a Hall tensor's largest component (or of 0.5e-10 m³/C, if that is more), for assumed scattering: in the main method, finer meshes and sheets moved about 4,000 metals' tensors at 0 K by a median 0.3%, about one in 100 by over 10%, and the worst by 56%. Our own sum over the triangles stands in for the orbits where the usual sheets failed, where ρλ differs over tenfold between directions, or where the tensors at 0 and 295 K lie very far apart. In PBEsol, VASP with BoltzTraP2 repeated 131 cells of up to 8 atoms within a median 2.5% for equal paths and 5% for equal times, though a tenth were over about 20% off, and the worst 73%. The finer settings moved the mean transverse magnetoresistance at 100 T nm by a median 0.3% of itself and up to 20%, where it's over 0.001%. HSE06's k-mesh is twice as coarse as the others', and neither it nor the phonons' meshes were tested.", "lab_check": "Our Hall coefficients missed their lab check, which was fixed beforehand for equal paths. In 15 nonmagnetic compounds at room temperature, two of them silicides and none an aluminide, the main method's differed from the measured ones by a median 59%, with one sign wrong, and 5 of 14 elements' signs were wrong too. For equal times the compounds' differed by 57%, with no sign wrong. With the phonons' own scattering they differed by 39%, with no sign wrong, in the 14 that gave a value. Most of the measurements are of films or were read off figures, and three doubtful ones were left out. Other studies of three of our worst misses, which we looked for only afterwards, differ from those used by up to tenfold and lie nearer to ours, so these figures may overstate our errors up to twofold.", "doubts": ["Dispersion may matter to its structure, and was left out, so any weakly bound layers or chains may lie too far apart.", "Some of these results are doubtful; see the notes after them."], "with_the_phonons'_scattering": "Its phonons weren't calculated, so its stability is unchecked too.", "Hall_coefficient_at_295_K_for_assumed_scattering_1e-10_m3_C": {"r²SCAN": {"equal_mean_free_paths": {"xx": 1.5, "xz": -1.92, "yy": 0.129, "zx": -0.555, "zz": 0.784, "mean": 0.803}, "equal_relaxation_times": {"xx": 5.12, "xz": -1.56, "yy": 4.96, "zx": -0.167, "zz": 0.518, "mean": 3.53}}, "PBEsol": {"equal_mean_free_paths": {"xx": 2.85, "xz": -2.0, "yy": 1.97, "zx": -0.572, "zz": 0.457, "mean": 1.76}, "equal_relaxation_times": {"xx": 5.66, "xz": -1.38, "yy": 4.59, "zx": -0.13, "zz": 0.514, "mean": 3.59}}, "LAK": {"equal_mean_free_paths": {"xx": 1.47, "xz": -1.95, "yy": -1.12, "zx": -0.503, "zz": 0.868, "mean": 0.408}, "equal_relaxation_times": {"xx": 4.65, "xz": -1.56, "yy": 3.92, "zx": -0.161, "zz": 0.654, "mean": 3.07}}, "HSE06": {"equal_mean_free_paths": {"xx": 1.76, "xz": -1.74, "yy": -0.896, "zx": -0.419, "zz": 1.03, "mean": 0.632}, "equal_relaxation_times": {"xx": 4.0, "xz": -1.5, "yy": 3.39, "zx": -0.171, "zz": 0.802, "mean": 2.73}}, "r²SCAN with spin–orbit coupling": {"equal_mean_free_paths": {"xx": 5.62, "xz": -1.91, "yy": 0.701, "zx": -0.437, "zz": -0.932, "mean": 1.8}, "equal_relaxation_times": {"xx": 9.23, "xz": -1.44, "yy": 7.71, "zx": 0.0, "zz": -0.921, "mean": 5.34}}}, "its_mean_for_equal_paths": {"sign": "All 5 methods with a value have it positive, though they share that assumption.", "range_across_methods_1e-10_m3_C": 1.39, "as_percent_of_their_mean_size": 130.0}, "from_that_mean": {"r²SCAN": {"sign": "as of holes", "Hall_density_1e22_per_cm3": 7.77, "Hall_density_per_atom": 2.06, "Hall_mobility_for_each_nm_of_path_cm2_V_s": 0.429}, "PBEsol": {"sign": "as of holes", "Hall_density_1e22_per_cm3": 3.55, "Hall_density_per_atom": 0.942, "Hall_mobility_for_each_nm_of_path_cm2_V_s": 0.95}, "LAK": {"sign": "as of holes", "Hall_density_1e22_per_cm3": 15.3, "Hall_density_per_atom": 4.06, "Hall_mobility_for_each_nm_of_path_cm2_V_s": 0.216}, "HSE06": {"sign": "as of holes", "Hall_density_1e22_per_cm3": 9.88, "Hall_density_per_atom": 2.62, "Hall_mobility_for_each_nm_of_path_cm2_V_s": 0.331}, "r²SCAN with spin–orbit coupling": {"sign": "as of holes", "Hall_density_1e22_per_cm3": 3.47, "Hall_density_per_atom": 0.922, "Hall_mobility_for_each_nm_of_path_cm2_V_s": 0.754}}, "by_band_in_r²SCAN_for_equal_paths": {"about": "The bands near the Fermi level, upwards in energy, but for those with next to no part. Two that a screw axis sticks together on a face of the zone count as one.", "bands": [{"percent_of_the_conductivity": 63.0, "part_of_the_mean_Hall_coefficient_1e-10_m3_C": 3.75}, {"percent_of_the_conductivity": 37.0, "part_of_the_mean_Hall_coefficient_1e-10_m3_C": -2.94}]}, "magnetoresistance": {"about": "The rise of the resistivity in a field, in % and to no finer than 0.001, for equal paths. It depends only on the field times the path. A mean is over fields and currents along x, y and z. These values have no lab check.", "transverse_mean": {"r²SCAN": {"100 T nm": 3.3, "1000 T nm": 64.0}, "PBEsol": {"100 T nm": 3.2, "1000 T nm": 61.0}, "LAK": {"100 T nm": 3.4, "1000 T nm": 65.0}, "HSE06": {"100 T nm": 3.3, "1000 T nm": 66.0}, "r²SCAN with spin–orbit coupling": {"100 T nm": 2.3, "1000 T nm": 51.0}}, "longitudinal_mean": {"r²SCAN": {"100 T nm": 1.7, "1000 T nm": 22.0}, "PBEsol": {"100 T nm": 1.7, "1000 T nm": 21.0}, "LAK": {"100 T nm": 1.7, "1000 T nm": 23.0}, "HSE06": {"100 T nm": 1.7, "1000 T nm": 24.0}, "r²SCAN with spin–orbit coupling": {"100 T nm": 1.0, "1000 T nm": 15.0}}, "in_r²SCAN_at_100_T_nm": {"field along x": {"current along x": 1.3, "current along y": 1.7, "current along z": 5.1}, "field along y": {"current along x": 1.8, "current along y": 1.1, "current along z": 5.4}, "field along z": {"current along x": 3.0, "current along y": 2.7, "current along z": 2.6}}}, "Fermi_surface": {"r²SCAN": {"rho_lambda_1e-16_ohm_m2": {"xx": 14.5, "xz": -2.53, "yy": 14.5, "zx": -2.53, "zz": 46.9, "mean": 18.7}, "mean_speed_1e5_m_s": 5.88, "ballistic_conductance_1e15_S_m2": {"(001)": 0.215, "(100)": 0.48, "(010)": 0.474, "(110)": 0.458, "(101)": 0.46, "(011)": 0.45, "(111)": 0.448}}, "PBEsol": {"rho_lambda_1e-16_ohm_m2": {"xx": 14.6, "xz": -2.35, "yy": 14.6, "zx": -2.35, "zz": 41.1, "mean": 18.5}, "mean_speed_1e5_m_s": 5.55, "ballistic_conductance_1e15_S_m2": {"(001)": 0.231, "(100)": 0.479, "(010)": 0.472, "(110)": 0.456, "(101)": 0.464, "(011)": 0.453, "(111)": 0.45}}, "LAK": {"rho_lambda_1e-16_ohm_m2": {"xx": 14.4, "xz": -2.66, "yy": 14.4, "zx": -2.66, "zz": 52.2, "mean": 18.9}, "mean_speed_1e5_m_s": 5.93, "ballistic_conductance_1e15_S_m2": {"(001)": 0.204, "(100)": 0.482, "(010)": 0.475, "(110)": 0.459, "(101)": 0.459, "(011)": 0.449, "(111)": 0.448}}, "HSE06": {"rho_lambda_1e-16_ohm_m2": {"xx": 14.6, "xz": -2.64, "yy": 14.3, "zx": -2.64, "zz": 55.5, "mean": 19.1}, "mean_speed_1e5_m_s": 6.79, "ballistic_conductance_1e15_S_m2": {"(001)": 0.198, "(100)": 0.477, "(010)": 0.475, "(110)": 0.456, "(101)": 0.452, "(011)": 0.447, "(111)": 0.443}}, "r²SCAN with spin–orbit coupling": {"rho_lambda_1e-16_ohm_m2": {"xx": 19.1, "xz": -2.0, "yy": 18.3, "zx": -2.0, "zz": 53.6, "mean": 23.8}, "mean_speed_1e5_m_s": 4.55, "ballistic_conductance_1e15_S_m2": {"(001)": 0.177, "(100)": 0.366, "(010)": 0.37, "(110)": 0.353, "(101)": 0.351, "(011)": 0.355, "(111)": 0.346}}}, "at_0_K": {"Hall_coefficient_1e-10_m3_C": {"r²SCAN": {"equal_mean_free_paths": {"xx": 0.405, "xz": -1.09, "yy": 0.479, "zx": -0.395, "zz": 1.58, "mean": 0.823}, "equal_relaxation_times": {"xx": 5.16, "xz": -1.46, "yy": 5.5, "zx": -0.163, "zz": 0.724, "mean": 3.8}}}, "largest_change_of_a_component_with_finer_meshes_and_sheets_in_r²SCAN": {"equal_mean_free_paths": {"1e-10_m3_C": 0.03, "percent_of_the_largest_component": 1.9}, "equal_relaxation_times": {"1e-10_m3_C": 0.017, "percent_of_the_largest_component": 0.3}}}, "copper_calculated_likewise": {"Hall_coefficient_at_295_K_1e-10_m3_C": {"with_the_phonons'_scattering": {"r²SCAN": -0.399, "PBEsol": -0.389, "RPBE": -0.477}, "equal_mean_free_paths": {"r²SCAN": -0.357, "PBEsol": -0.358, "LAK": -0.35, "HSE06": -0.375}, "equal_relaxation_times": {"r²SCAN": -0.452, "PBEsol": -0.453, "LAK": -0.444, "HSE06": -0.472}}, "transverse_magnetoresistance_at_100_T_nm_percent": {"r²SCAN": 0.027, "PBEsol": 0.027, "LAK": 0.027, "HSE06": 0.028}}, "structure_in_r²SCAN": {"conventional_cell": {"lengths_A": [4.9695, 4.8941, 10.9086], "angles_deg": [90.0, 91.4, 90.0]}, "primitive_vectors_A": [[4.9695, 0.0, 0.0], [0.0, 4.8941, 0.0], [-0.2667, 0.0, 10.9054]], "fractional_sites": [["Ba", 0.241, 0.25, 0.2411], ["Ba", 0.759, 0.75, 0.7589], ["Pd", 0.2521, 0.25, 0.6251], ["Pd", 0.7479, 0.75, 0.3749], ["Pd", 0.8059, 0.25, 0.0014], ["Pd", 0.1941, 0.75, 0.9986], ["Bi", 0.2861, 0.25, 0.8808], ["Bi", 0.7139, 0.75, 0.1192], ["Bi", 0.7482, 0.25, 0.5014], ["Bi", 0.2518, 0.75, 0.4986]]}, "notes_on_the_results": {"doubts": ["In HSE06 the program warned of a possible lower state, with a gap or unpaired spins, though true metals can get that warning too. None was searched for.", "In r²SCAN its bands' parts of the mean Hall coefficient for equal paths nearly cancel, so unequal scattering could change even its sign.", "In r²SCAN its ρλ differs 3.3-fold between directions, so a polycrystal's Hall coefficient can lie far from this mean."]}, "run_times": ["r²SCAN relaxation of the crystal, with a search for lower electronic states, in our DFT code (10 atoms): 234 s on 32 vCPUs (AMD EPYC).", "r²SCAN Fermi sheets at 295 K, with their orbits in a magnetic field, in our DFT code, in which at least one calculation stopped for want of memory: 78 s on 16 vCPUs (AMD EPYC).", "r²SCAN Fermi sheets at 295 K, with their orbits in a magnetic field, in our DFT code (10 atoms): 64 s on 16 vCPUs (AMD EPYC).", "r²SCAN Fermi sheets at 0 K, with their orbits in a magnetic field, in our DFT code, 2 runs (10 atoms): 35 to 232 s each on 16 vCPUs (AMD EPYC, Intel Xeon).", "PBEsol Fermi sheets at 295 K, with their orbits in a magnetic field, in our DFT code, in which at least one calculation stopped for want of memory: 151 s on 16 vCPUs (AMD EPYC 9755).", "PBEsol Fermi sheets at 295 K, with their orbits in a magnetic field, in our DFT code (10 atoms): 99 s on 16 vCPUs (AMD EPYC 9755).", "LAK Fermi sheets at 295 K, with their orbits in a magnetic field, in our DFT code, in which at least one calculation stopped for want of memory: 109 s on 16 vCPUs (Intel Xeon).", "LAK Fermi sheets at 295 K, with their orbits in a magnetic field, in our DFT code (10 atoms): 87 s on 16 vCPUs (Intel Xeon).", "HSE06 Fermi sheets at 295 K, with their orbits in a magnetic field, in our DFT code, in which at least one calculation stopped for want of memory: 314 s on 16 vCPUs (AMD EPYC 9755).", "HSE06 Fermi sheets at 295 K, with their orbits in a magnetic field, in our DFT code (10 atoms): 67 s on 16 vCPUs (AMD EPYC).", "r²SCAN with spin–orbit coupling Fermi sheets at 295 K, with their orbits in a magnetic field, in our DFT code (10 atoms): 353 s on 16 vCPUs (Intel Xeon).", "r²SCAN Fermi sheets at 295 K, for the sum over their triangles, in our DFT code (10 atoms): 299 s on 16 vCPUs (AMD EPYC).", "PBEsol Fermi sheets at 295 K, for the sum over their triangles, in our DFT code, 2 runs (10 atoms): 48 to 260 s each on 16 vCPUs (Intel Xeon).", "LAK Fermi sheets at 295 K, for the sum over their triangles, in our DFT code (10 atoms): 375 s on 16 vCPUs (AMD EPYC).", "HSE06 Fermi sheets at 295 K, for the sum over their triangles, in our DFT code (10 atoms): 561 s on 16 vCPUs (AMD EPYC)."]}